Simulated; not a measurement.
{"formula": "KGaH4", "space_group": "Pnma", "property": "large polarons", "method": {"name": "r²SCAN, by Fröhlich's model and Feynman's solution of it, from the band masses, the Born charges and the vibrations at Γ", "program": "our DFT code", "known_error": "In our tests on six simple semiconductors and halides, the electrons' coupling lay within 20% of the value that follows from measurements in five (listed by Devreese, arXiv:cond-mat/0004497) and was half of it in CuCl (whose measured phonon we took from memory), and holes, edges of d or f bands and compounds of Pb, Bi or Po weren't tested."}, "notes": ["Masses are in electron masses, at the polar phonons' energy from each band edge, and α is the Fröhlich coupling. The model leaves out short-range forces, which can trap a carrier whatever its α.", "Here k is in the reciprocal vectors of the cell that is given.", "The remaining notes are on the crystal's structure and ground state.", "The gap in r²SCAN is typically 20 to 30% too narrow, by our tests."], "values": {"electron_frohlich_coupling": null, "electron_polaron_binding_meV": null, "electron_polaron_mass_m_e": null, "hole_frohlich_coupling": null, "hole_polaron_binding_meV": null, "hole_polaron_mass_m_e": null, "mean_longitudinal_polar_phonon_meV": 38}, "structure": {"cell": {"a": 8.944, "b": 5.511, "c": 7.213}, "sites": [["K", "4c", 0.1793, 0.25, 0.1651], ["Ga", "4c", 0.0668, 0.25, 0.6905], ["H", "4c", 0.1998, 0.25, 0.546], ["H", "4c", 0.4078, 0.25, 0.904], ["H", "8d", 0.0835, 0.0175, 0.8198]], "relaxed_in": "r²SCAN", "starting_structure": "a measured one, of the deuterated compound, from the Crystallography Open Database"}, "ground_state": {"method": "r²SCAN", "program": "our DFT code", "energy_above_hull_meV_per_atom": 0, "magnetic_order": "none"}, "notes_on_the_results": {"notes": ["ε∞ is 2.71 and ε₀ is 6.72, and 1/ε∞ − 1/ε₀, as a mean over directions, is 0.219. The longitudinal polar modes that screen most lie between 16 and 105 meV. One mean stands for them only roughly.", "Electrons, at a point near k = (0.33, 0, 0): the conductivity mass is 1.1, and α uses ⟨√m⟩² = 1.2. Summed over the polar modes, α is 5.18, and with a mean phonon of 38 meV the length √(ħ/2mω) is 9.2 Å. The polaron is bound by 211 meV, and its mass is 5.8. With the band's anisotropy, the coupling is taken to add to the polaron's mass as α = 5.61 would in a round band. By direction and band, the masses run from about 0.69 to 2.8 or more, so one mass stands for them only roughly. The polaron's mass is unsure, since at so strong a coupling it rises steeply with any error in α, and the carrier may trap itself. None of these numbers for the electrons counts as a value, since in r²SCAN another valley at a point near k = (0, 0, 0.47), or a flat stretch of the band, lies within 0.05 eV of their edge, and the model leaves that out.", "Holes, at a point near k = (0, 0.32, 0.37): the conductivity mass is 1.4, and α uses ⟨√m⟩² = 1.6. Summed over the polar modes, α is 5.91, and with a mean phonon of 38 meV the length √(ħ/2mω) is 8.0 Å. The polaron is bound by 251 meV, and its mass is 9.2. By direction and band, the masses run from about 1.3 to 4.1 or more, so one mass stands for them only roughly. The polaron's binding and mass are unsure, since so strongly coupled a carrier may well trap itself and hop, which a large polaron's model doesn't describe. None of these numbers for the holes counts as a value, since their band is so far from a parabola that the fitted conductivity mass may be far too light, and since in r²SCAN another valley at Γ, or a flat stretch of the band, lies within 0.05 eV of their edge, and the model leaves that out.", "The remaining notes are on the crystal's structure and ground state.", "An estimate puts this formula's other structure higher. It rests on a stored DFT result in ABINIT's r²SCAN, shifted by a fit to the scale of our DFT code's r²SCAN. Only the shift depends on a structure that a learned potential relaxed."]}, "run_times": {"this_property": ["Our DFT code, r²SCAN DFPT Γ-point phonons, permittivity and Born charges with their ground state (24 atoms, 36 k-points, further k-points of its own for the field's response): 31 s on 16 vCPUs (AMD EPYC).", "Our DFT code, r²SCAN single point with band energies, 2 runs (24 atoms, 36 k-points): 7 s (bands at 98 k-points) and 16 s (bands at 203 k-points) on 16 vCPUs.", "Our DFT code, r²SCAN single point with band energies, 4 runs (24 atoms, 36 k-points): from 6 s to 10 s (both of those: bands at 4 k-points) on 4 vCPUs (AMD EPYC), summing to 36 s.", "Together these used 17 vCPU-minutes."]}}